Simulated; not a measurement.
{"formula": "GdRu2", "space_group": "P6_3/mmc", "property": "relaxed structure and ground state", "method": {"name": "r²SCAN", "program": "ABINIT 10.8.3", "in_general": "The crystal is relaxed with density functional theory in ABINIT, a plane-wave PAW code, using r²SCAN, a meta-GGA functional, with spin. DFT starts from a learned potential's guess (PET-MAD or PET-OMat) where that lies near the starting structure, and from the starting structure too where the guess goes far. A few collinear magnetic orders are tried wherever a moment survives, and the relaxation keeps the starting symmetry unless such an order lowers it. All this is at 0 K, for perfectly ordered crystals, without zero-point energy, spin–orbit coupling, a Hubbard U or long-range dispersion forces. ABINIT's PAW files are the JTH set, which was made with PBE."}, "values": {"volume_Å3_per_atom": 18.02, "density_g_per_cm3": 11.04, "formation_energy_eV_per_atom": -0.249, "band_gap_eV": 0.0, "magnetic_order": "ferrimagnetic", "net_spin_moment_μB_per_formula_unit": 6.21, "largest_atomic_spin_moment_μB": 7.19}, "structure": {"cell": {"a": 5.269, "c": 8.993}, "sites": [["Gd", "4f", "1/3", "2/3", 0.0662], ["Ru", "2a", 0, 0, 0], ["Ru", "6h", 0.8305, 0.661, 0.25]], "relaxed_in": "r²SCAN", "starting_structure": "a calculated one from the Open Quantum Materials Database", "before_relaxation": {"space_group": "P6_3/mmc", "cell": {"a": 5.271, "c": 8.945}, "sites": [["Gd", "4f", "1/3", "2/3", 0.0667], ["Ru", "2a", 0, 0, 0], ["Ru", "6h", 0.8298, 0.6596, 0.25]]}}, "notes_on_the_results": {"notes": ["Relaxed GdRu₂: space group P6_3/mmc, 12 atoms in the primitive cell, 18.02 Å³ per atom, 11.04 g/cm³", "Neighbours: Gd has 12 Ru (3 at 3.10, 6 at 3.11 and 3 at 3.21 Å) and 4 Gd (3 at 3.27 and 1 at 3.31 Å). Ru1 has 6 Ru at 2.73 Å and 6 Gd at 3.10 Å [icosahedron]. Ru2 has 6 Ru (2 at 2.59, 2 at 2.68 and 2 at 2.73 Å) and 6 Gd (4 at 3.11 and 2 at 3.21 Å) [icosahedron].", "Formation energy: −0.249 eV per atom, from ferromagnetic hcp Gd (space group P6_3/mmc) and hcp Ru (space group P6_3/mmc).", "Magnetism: ferrimagnetic, with a net moment of 6.21 μB per formula unit (μ₀M = 1.340 T). Spins are parallel out to 2.68 Å, and opposed in all of the Gd–Ru2 pairs at 3.11 Å and in all at 3.21 Å. That leaves out the Ru atoms with smaller moments. The moments within atomic spheres, whose radii are about 0.4 of each atom's shortest bond and so grow with it, are Gd 7.19, Ru1 −0.34, Ru2 −0.70 μB.", "This is the lowest state found from 46 collinear starts (11 more did not converge). On the structure relaxed from parallel spins, rougher runs with fewer k-points give the states these energies in meV per magnetic atom, by the share of pairs that are opposed: this order (none of Ru1–Ru2 at 2.72 Å, none of Ru1–Ru1 at 4.47 Å, none of Ru2–Ru2 at 4.73 Å, none of Gd–Gd at 3.28 Å and all of Gd–Ru1 at 3.11 Å), 0; all of Ru2–Ru2 at 4.73 Å and 3/4 of Gd–Gd at 3.28 Å (0.6 μB on only 3/4 of the Ru), +6.9; half of Ru1–Ru2 at 2.72 Å, all of Ru2–Ru2 at 4.73 Å, half of Gd–Gd at 3.28 Å and all of Gd–Ru1 at 3.11 Å (0.2 to 0.6 μB on only 7/8 of the Ru), +11.8; this order (none of Ru1–Ru2 at 2.72 Å, none of Ru1–Ru1 at 4.47 Å, none of Ru2–Ru2 at 4.73 Å, none of Gd–Gd at 3.28 Å and all of Gd–Ru1 at 3.11 Å) with other moments on Gd, +727. Some spins of a parallel start turned over by themselves, so there is no relaxed parallel state to compare with. The list leaves out further states, from +18.5 up. The atoms that count as magnetic here are all of the Gd and 3/4 of the Ru.", "Band gap (r²SCAN): none, so it is a metal. The density of states at the Fermi level, averaged over about 0.1 eV, is 0.96 per eV per atom. Its spin polarisation is 4%, in favour of the majority spin."]}, "run_times": {"this_calculation": ["ABINIT, r²SCAN single point, 49 runs (12 atoms, spin-polarised): from 7.7 min (32 k-points, light settings) to 6.1 h (144 k-points, light settings) on 16 vCPUs, summing to 138 h.", "The learned potential PET-OMat, finite-difference Hessian to precondition DFT's relaxation, 4 runs (12 atoms): 10 to 18 s each on 4 vCPUs (AMD EPYC), summing to 52 s.", "ABINIT, r²SCAN relaxation, 4 runs (12 atoms, spin-polarised): from 36 min to 3.3 h (both of those: 144 k-points, 3 steps) on 16 vCPUs, summing to 7.3 h.", "ABINIT, r²SCAN single point, with its SCF unconverged, 6 runs (12 atoms, 144 k-points, spin-polarised, light settings): 5.5 to 7.7 h each on 16 vCPUs, summing to 39 h.", "ABINIT, check of an input that wasn't run, unfinished, 3 runs: 1 to 3 s each on 16 vCPUs, summing to 7 s.", "ABINIT, r²SCAN single point, unfinished, 8 runs (spin-polarised, light settings): from 8.0 h (24 atoms, 72 k-points) to 8.0 h (12 atoms, 144 k-points) on 16 vCPUs (AMD EPYC), summing to 64 h.", "ABINIT, r²SCAN single point with band energies (12 atoms, 320 k-points, bands at 64 k-points, spin-polarised): 35 min on 16 vCPUs (AMD EPYC).", "Together these used 3983 vCPU-hours."]}}